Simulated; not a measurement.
{"material": "V₃Pt on AlGaAs₂(110)", "family": "metallic compounds on III–V and II–VI semiconductors", "design": {"semiconductor": "AlGaAs2", "face": "(110)", "contact": "V3Pt"}, "name": "V₃Pt on AlGaAs₂(110)", "semiconductor": "AlGaAs2", "semiconductor_face": "(110)", "contact": "V3Pt", "contact_structure": "relaxed from COD 1538794", "contact_space_group": "Pm-3n", "spin": "none, so any magnetic order is left out", "terminating_element": null, "segregated_element": null, "method": "Periodic cells of alternating semiconductor and contact, each with two interfaces and its own orientation of the contact, which takes the strain. The learned potential PET-MAD chose each cell's endings and arrangement. Our DFT code then relaxed all but the semiconductor's middle in r²SCAN (PAW, 480 eV). A barrier joins r²SCAN's Fermi level to the bulk's HSE06 band edges through the electrostatic potential in that middle, with spin–orbit coupling in the valence edge. It and the interface energy are means of the cell's two interfaces. The interface energy is against the bulk semiconductor and the strained contact, whose strain energy is the learned potential's, at the chemical potentials given, which are in the middle of any range that is left free, and against the pure element for any added atoms. That with no reservoir has each cell at the potentials that favour it least, of those that the two crystals allow with the difference between the two mixed elements held as given. A relaxation has settled once its forces are under 0.12 eV/Å and the next step promises under 0.03 eV, or once they are under 0.35 eV/Å and two steps have gained under 0.03 eV.", "check_against_measurements": {"summary": "This method failed its comparison with measurements on such contacts. Against 47 published barriers of cleanly laid contacts on III–V crystals, nearly all pure metals and two on an antimony-covered face, it was 0.30 eV off (root mean square), and 0.19 eV too low on average. The difference between two contacts on one crystal was 0.22 eV off, which is worse than the 0.17 eV of predicting none, though the difference between two semiconductors under one metal did beat that. These compounds, the ordered alloys and interface energies are unchecked. So these values are this method's, and aren't known to be a real contact's.", "properties": {}}, "notes": ["arsenic's chemical potential is against its layers as r²SCAN relaxed them, which lie much further apart than in grey arsenic", "every interface is clean and at 0 K; the search lets the outer 3 to 4 Å of each crystal mix, which for a reactive metal can take up most or all of the contact, as that may be only 11 Å thick", "the search is short and can miss the lowest arrangement, and the barriers have no image lowering or band bending", "the k-mesh is shifted to leave out the zone's centre, so states at a band's very edge aren't sampled; a negative barrier means that the Fermi level lies in the band, and its size is rough", "VASP supplied the band edges' small steps from the k-mesh to the true extrema, and the spin–orbit shift", "the two mixed elements' chemical potentials differ as the energies of formation of AlAs and GaAs do, or as nearly as the contact allows", "AlGaAs₂ is an ordered crystal, which stands for the alloy with equal parts", "a parent compound's calculated gap is 0.2 to 0.4 eV too narrow, so this crystal's is probably narrower than the real alloy's"], "caution": "Some of these results are doubtful; see the notes after them.", "electron_barrier_eV": 0.75, "hole_barrier_eV": 0.99, "hse06_band_gap_eV": 1.74, "interface_energy_J_per_m2": 1.15, "interface_energy_with_no_reservoir_J_per_m2": 1.62, "values_are": "means over the cells", "cells_without_a_result": 0, "barrier_standard_error_eV": 0.13, "barrier_standard_error_is": "from these cells' scatter", "chemical_potentials_against_the_elements_eV": {"Al": -0.79, "Ga": -0.45, "As": -0.45, "V": -0.32, "Pt": -0.97}, "cells": [{"contact_face": "(110)", "contact_strains_percent": [2.8, 2.6], "area_angstrom2": 68.3, "formula": "Al18As39Ga18Pt20V54", "electron_barrier_eV": 0.61, "hole_barrier_eV": 1.13, "interface_energy_J_per_m2": 1.12, "rough_electron_barriers_at_the_semiconductors_upper_and_lower_faces_from_the_field_in_its_middle_eV": [0.55, 0.68], "k_mesh": [4, 4, 1], "largest_force_eV_per_angstrom": 0.118, "relaxation_settled": true, "thickest_mixed_layer_angstrom": 0.2, "contact_atoms": 74, "contact_atoms_over_3.6_angstrom_from_the_semiconductors": 49, "structure_from_the_learned_potential": {"lattice_angstrom": [[4.015, 5.667, 0.0], [-8.029, 5.667, 0.0], [-2.454, 2.559, 39.982]], "species": ["V", "V", "V", "V", "V", "V", "V", "V", "V", "V", "V", "V", "Pt", "Pt", "Pt", "Pt", "Al", "As", "As", "V", "Al", "As", "As", "Ga", "As", "As", "Ga", "Ga", "Al", "Al", "Al", "As", "As", "As", "Ga", "As", "Ga", "As", "Ga", "As", "Al", "Al", "Al", "As", "As", "As", "Ga", "As", "Ga", "As", "Ga", "As", "Al", "Al", "Al", "As", "As", "As", "Ga", "As", "Ga", "As", "Ga", "As", "Al", "Al", "Al", "As", "As", "As", "Ga", "As", "Ga", "As", "Ga", "As", "As", "As", "As", "Al", "Al", "Al", "Ga", "Ga", "Ga", "As", "As", "As", "As", "As", "As", "Al", "V", "V", "V", "V", "V", "Pt", "Pt", "Pt", "Pt", "V", "V", "V", "V", "V", "V", "V", "V", "V", "V", "V", "V", "Pt", "Pt", "Pt", "Pt", "V", "V", "V", "V", "V", "V", "V", "V", "V", "V", "V", "V", "Pt", "Pt", "Pt", "Pt", "V", "V", "V", "V", "V", "V", "V", "V", "V", "V", "V", "V", "Pt", "Pt", "Pt", "Pt"], "cartesian_positions_angstrom": [[-5.123, 7.245, -15.632], [1.864, 4.35, -15.642], [-1.13, 4.431, -15.627], [-2.156, 7.245, -15.537], [-1.633, 1.542, -14.801], [-3.663, 2.952, -14.788], [-7.747, 5.764, -14.71], [-5.671, 4.301, -14.651], [-0.177, 5.722, -13.989], [0.768, 2.905, -13.961], [-4.032, 8.607, -13.935], [-3.107, 5.956, -13.871], [-5.658, 6.53, -13.237], [-1.737, 3.684, -13.209], [2.242, 5.114, -13.133], [-1.424, 7.76, -12.911], [1.091, 7.335, -12.351], [-4.148, 4.254, -12.333], [-3.36, 10.383, -12.292], [-0.111, 1.594, -12.217], [-5.617, 8.568, -11.819], [0.175, 4.208, -11.751], [-1.989, 7.106, -10.394], [-3.958, 5.627, -10.128], [2.011, 7.108, -10.018], [-5.983, 7.097, -9.924], [-4.004, 11.312, -9.986], [-0.052, 5.724, -9.805], [-1.982, 8.409, -8.168], [-2.038, 2.857, -8.002], [-6.014, 8.539, -7.954], [-4.036, 4.238, -8.088], [-3.97, 9.868, -8.039], [-0.015, 4.209, -7.94], [-4.015, 5.667, -6.022], [-2.007, 7.089, -6.022], [4.015, 5.667, -6.022], [-6.022, 7.089, -6.022], [0.0, 5.667, -6.022], [-2.007, 1.422, -6.022], [-2.007, 8.5, -4.015], [2.007, 2.833, -4.015], [-2.007, 2.833, -4.015], [-4.015, 4.245, -4.015], [-4.015, 9.911, -4.015], [0.0, 4.245, -4.015], [-4.015, 5.667, -2.007], [-2.007, 7.089, -2.007], [4.015, 5.667, -2.007], [-6.022, 7.089, -2.007], [0.0, 5.667, -2.007], [-2.007, 1.422, -2.007], [-2.007, 8.5, 0.0], [-6.022, 8.5, 0.0], [-2.007, 2.833, 0.0], [-4.015, 4.245, 0.0], [-4.015, 9.911, 0.0], [0.0, 4.245, 0.0], [-4.015, 5.667, 2.007], [-2.007, 7.089, 2.007], [4.015, 5.667, 2.007], [-6.022, 7.089, 2.007], [0.0, 5.667, 2.007], [-2.007, 1.422, 2.007], [-2.007, 8.5, 4.015], [-6.022, 8.5, 4.015], [-2.007, 2.833, 4.015], [-4.015, 4.245, 4.015], [-4.015, 9.911, 4.015], [0.0, 4.245, 4.015], [-4.015, 5.667, 6.022], [-2.007, 7.089, 6.022], [4.015, 5.667, 6.022], [-6.022, 7.089, 6.022], [0.0, 5.667, 6.022], [-2.007, 1.422, 6.022], [-3.975, 9.872, 7.965], [-0.007, 4.273, 8.018], [-4.046, 4.205, 8.039], [-2.009, 2.868, 7.993], [-6.022, 8.513, 8.047], [-2.003, 8.403, 8.127], [-3.991, 11.486, 9.773], [-0.065, 5.802, 9.95], [-4.021, 5.648, 9.99], [1.987, 7.11, 9.999], [-5.972, 7.178, 10.207], [-2.092, 7.13, 10.36], [0.212, 3.824, 11.395], [-4.078, 9.729, 11.43], [-4.07, 4.13, 12.152], [-1.959, 2.516, 12.202], [-6.16, 5.637, 12.265], [-5.776, 8.382, 12.602], [-2.512, 8.347, 12.711], [-1.445, 5.513, 12.769], [1.41, 5.434, 12.916], [-4.004, 6.339, 13.54], [-0.044, 7.642, 13.591], [-4.171, 10.563, 13.723], [-0.15, 3.296, 13.765], [-6.562, 6.919, 14.397], [-1.565, 9.793, 14.381], [-2.601, 4.222, 14.423], [2.413, 6.906, 14.546], [-4.096, 8.358, 15.179], [-0.084, 5.54, 15.212], [-2.057, 6.976, 15.254], [1.881, 4.067, 15.292], [-3.562, 11.196, 16.155], [0.418, 8.396, 16.102], [-4.589, 5.545, 16.081], [-0.611, 2.655, 16.177], [-2.09, 9.086, 16.911], [1.904, 6.212, 16.967], [-6.082, 7.652, 16.938], [-2.076, 4.831, 16.925], [-4.598, 9.775, 17.748], [-0.588, 6.945, 17.732], [-3.578, 6.964, 17.728], [0.415, 4.111, 17.774], [-4.098, 4.115, 18.565], [-0.076, 1.274, 18.603], [-6.097, 5.525, 18.596], [-2.096, 2.698, 18.595], [-5.6, 8.366, 19.44], [-1.582, 5.539, 19.425], [-2.59, 8.364, 19.427], [1.421, 5.522, 19.46], [-4.094, 6.237, 20.236], [-0.084, 3.402, 20.267], [-4.092, 10.489, 20.26], [-0.084, 7.656, 20.241], [-6.6, 6.951, 21.075], [-2.6, 4.102, 21.052], [-1.593, 9.78, 21.051], [2.436, 6.952, 21.067], [-2.094, 6.931, 21.898], [1.931, 4.116, 21.915], [-4.11, 8.361, 21.915], [-0.078, 5.531, 21.903], [-3.589, 11.203, 22.779], [0.407, 8.358, 22.745], [-4.603, 5.541, 22.745], [-0.573, 2.7, 22.797], [-2.088, 9.066, 23.55], [1.935, 6.255, 23.553], [-6.117, 7.668, 23.62], [-2.093, 4.794, 23.54]]}, "structure_relaxed_in_r2scan": {"lattice_angstrom": [[4.015, 5.667, 0.0], [-8.029, 5.667, 0.0], [-2.43, 2.568, 39.99]], "species": ["V", "V", "V", "V", "V", "V", "V", "V", "V", "V", "V", "V", "Pt", "Pt", "Pt", "Pt", "Al", "As", "As", "V", "Al", "As", "As", "Ga", "As", "As", "Ga", "Ga", "Al", "Al", "Al", "As", "As", "As", "Ga", "As", "Ga", "As", "Ga", "As", "Al", "Al", "Al", "As", "As", "As", "Ga", "As", "Ga", "As", "Ga", "As", "Al", "Al", "Al", "As", "As", "As", "Ga", "As", "Ga", "As", "Ga", "As", "Al", "Al", "Al", "As", "As", "As", "Ga", "As", "Ga", "As", "Ga", "As", "As", "As", "As", "Al", "Al", "Al", "Ga", "Ga", "Ga", "As", "As", "As", "As", "As", "As", "Al", "V", "V", "V", "V", "V", "Pt", "Pt", "Pt", "Pt", "V", "V", "V", "V", "V", "V", "V", "V", "V", "V", "V", "V", "Pt", "Pt", "Pt", "Pt", "V", "V", "V", "V", "V", "V", "V", "V", "V", "V", "V", "V", "Pt", "Pt", "Pt", "Pt", "V", "V", "V", "V", "V", "V", "V", "V", "V", "V", "V", "V", "Pt", "Pt", "Pt", "Pt"], "cartesian_positions_angstrom": [[-5.162, 7.208, -15.66], [1.848, 4.356, -15.672], [-1.163, 4.406, -15.676], [-2.13, 7.268, -15.535], [-1.667, 1.542, -14.81], [-3.661, 2.942, -14.744], [-7.757, 5.758, -14.72], [-5.713, 4.332, -14.593], [-0.177, 5.718, -14.039], [0.777, 2.892, -13.987], [-4.083, 8.602, -14.001], [-3.084, 5.946, -13.922], [-5.678, 6.583, -13.259], [-1.688, 3.679, -13.245], [2.213, 5.12, -13.173], [-1.448, 7.74, -12.91], [1.083, 7.341, -12.364], [-4.121, 4.323, -12.334], [-3.426, 10.312, -12.265], [-0.115, 1.588, -12.201], [-5.602, 8.602, -11.804], [0.191, 4.182, -11.712], [-1.982, 7.102, -10.362], [-3.952, 5.622, -10.122], [1.999, 7.108, -10.016], [-5.947, 7.123, -9.903], [-3.989, 11.348, -9.971], [-0.05, 5.708, -9.81], [-1.989, 8.406, -8.182], [-2.041, 2.852, -8.018], [-6.01, 8.544, -7.955], [-4.038, 4.238, -8.062], [-3.966, 9.889, -8.028], [-0.016, 4.208, -7.929], [-4.015, 5.667, -6.022], [-2.007, 7.089, -6.022], [4.015, 5.667, -6.022], [-6.022, 7.089, -6.022], [0.0, 5.667, -6.022], [-2.007, 1.422, -6.022], [-2.007, 8.5, -4.015], [2.007, 2.833, -4.015], [-2.007, 2.833, -4.015], [-4.015, 4.245, -4.015], [-4.015, 9.911, -4.015], [0.0, 4.245, -4.015], [-4.015, 5.667, -2.007], [-2.007, 7.089, -2.007], [4.015, 5.667, -2.007], [-6.022, 7.089, -2.007], [0.0, 5.667, -2.007], [-2.007, 1.422, -2.007], [-2.007, 8.5, 0.0], [-6.022, 8.5, 0.0], [-2.007, 2.833, 0.0], [-4.015, 4.245, 0.0], [-4.015, 9.911, 0.0], [0.0, 4.245, 0.0], [-4.015, 5.667, 2.007], [-2.007, 7.089, 2.007], [4.015, 5.667, 2.007], [-6.022, 7.089, 2.007], [0.0, 5.667, 2.007], [-2.007, 1.422, 2.007], [-2.007, 8.5, 4.015], [-6.022, 8.5, 4.015], [-2.007, 2.833, 4.015], [-4.015, 4.245, 4.015], [-4.015, 9.911, 4.015], [0.0, 4.245, 4.015], [-4.015, 5.667, 6.022], [-2.007, 7.089, 6.022], [4.015, 5.667, 6.022], [-6.022, 7.089, 6.022], [0.0, 5.667, 6.022], [-2.007, 1.422, 6.022], [-3.983, 9.874, 7.954], [0.0, 4.274, 8.012], [-4.053, 4.221, 8.027], [-2.015, 2.882, 7.998], [-6.021, 8.5, 8.064], [-2.005, 8.409, 8.13], [-4.005, 11.494, 9.766], [-0.076, 5.818, 9.935], [-4.032, 5.655, 10.014], [1.983, 7.135, 9.992], [-5.997, 7.183, 10.211], [-2.096, 7.142, 10.325], [0.224, 3.855, 11.401], [-4.02, 9.749, 11.428], [-4.034, 4.16, 12.149], [-1.978, 2.512, 12.23], [-6.129, 5.65, 12.288], [-5.75, 8.433, 12.588], [-2.515, 8.326, 12.75], [-1.476, 5.483, 12.741], [1.444, 5.447, 12.912], [-3.995, 6.351, 13.611], [-0.055, 7.611, 13.63], [-4.183, 10.518, 13.748], [-0.119, 3.305, 13.785], [-6.555, 6.918, 14.384], [-1.552, 9.782, 14.363], [-2.594, 4.191, 14.446], [2.455, 6.917, 14.546], [-4.082, 8.356, 15.209], [-0.103, 5.546, 15.221], [-2.041, 7.0, 15.261], [1.868, 4.076, 15.319], [-3.568, 11.192, 16.168], [0.437, 8.381, 16.13], [-4.612, 5.556, 16.116], [-0.607, 2.641, 16.174], [-2.089, 9.085, 16.914], [1.911, 6.207, 16.965], [-6.094, 7.653, 16.949], [-2.088, 4.839, 16.916], [-4.6, 9.764, 17.754], [-0.588, 6.948, 17.74], [-3.576, 6.948, 17.733], [0.395, 4.123, 17.768], [-4.106, 4.12, 18.575], [-0.079, 1.276, 18.604], [-6.1, 5.53, 18.603], [-2.097, 2.706, 18.585], [-5.605, 8.364, 19.433], [-1.587, 5.533, 19.426], [-2.593, 8.367, 19.419], [1.42, 5.526, 19.457], [-4.097, 6.248, 20.237], [-0.082, 3.4, 20.263], [-4.098, 10.488, 20.261], [-0.082, 7.655, 20.24], [-6.601, 6.954, 21.06], [-2.599, 4.115, 21.047], [-1.584, 9.778, 21.045], [2.426, 6.955, 21.056], [-2.096, 6.95, 21.897], [1.925, 4.106, 21.915], [-4.112, 8.369, 21.907], [-0.081, 5.517, 21.906], [-3.588, 11.248, 22.782], [0.432, 8.35, 22.748], [-4.615, 5.505, 22.747], [-0.601, 2.666, 22.79], [-2.105, 9.083, 23.531], [1.942, 6.221, 23.542], [-6.101, 7.678, 23.602], [-2.096, 4.799, 23.541]]}}, {"contact_face": "(110)", "contact_strains_percent": [-3.1, -3.3], "area_angstrom2": 91.0, "formula": "Al29As52Ga25Pt30V73", "electron_barrier_eV": 0.88, "hole_barrier_eV": 0.86, "interface_energy_J_per_m2": 1.17, "rough_electron_barriers_at_the_semiconductors_upper_and_lower_faces_from_the_field_in_its_middle_eV": [1.01, 0.75], "k_mesh": [4, 2, 1], "largest_force_eV_per_angstrom": 0.074, "relaxation_settled": true, "thickest_mixed_layer_angstrom": 0.0, "contact_atoms": 103, "contact_atoms_over_3.6_angstrom_from_the_semiconductors": 66, "structure_from_the_learned_potential": {"lattice_angstrom": [[8.029, 0.0, 0.0], [0.0, 11.333, 0.0], [2.677, 1.852, 41.224]], "species": ["V", "V", "V", "V", "V", "V", "V", "V", "V", "V", "V", "V", "V", "V", "V", "V", "V", "V", "Pt", "Pt", "Pt", "Pt", "Pt", "Pt", "Ga", "V", "Al", "As", "Al", "As", "Al", "Al", "As", "As", "As", "As", "As", "Ga", "As", "Ga", "Ga", "Ga", "Al", "Al", "Al", "Al", "As", "As", "As", "As", "Ga", "As", "Ga", "As", "Ga", "As", "Ga", "As", "Al", "Al", "Al", "Al", "As", "As", "As", "As", "Ga", "As", "Ga", "As", "Ga", "As", "Ga", "As", "Al", "Al", "Al", "Al", "As", "As", "As", "As", "Ga", "As", "Ga", "As", "Ga", "As", "Ga", "As", "Al", "Al", "Al", "Al", "As", "As", "As", "As", "Ga", "As", "Ga", "As", "Ga", "As", "Ga", "As", "As", "As", "As", "As", "Al", "Al", "Al", "Al", "Ga", "As", "Ga", "Ga", "As", "Ga", "As", "As", "As", "Al", "Al", "As", "As", "Al", "Al", "Al", "As", "Pt", "Pt", "Pt", "Pt", "Pt", "Pt", "V", "V", "V", "V", "V", "V", "V", "V", "V", "V", "V", "V", "V", "V", "V", "V", "V", "V", "Pt", "Pt", "Pt", "Pt", "Pt", "Pt", "V", "V", "V", "V", "V", "V", "V", "V", "V", "V", "V", "V", "V", "V", "V", "V", "V", "V", "Pt", "Pt", "Pt", "Pt", "Pt", "Pt", "V", "V", "V", "V", "V", "V", "V", "V", "V", "V", "V", "V", "V", "V", "V", "V", "V", "V", "Pt", "Pt", "Pt", "Pt", "Pt", "Pt"], "cartesian_positions_angstrom": [[5.42, 6.829, -16.25], [0.029, 5.876, -16.245], [2.792, 2.156, -16.224], [0.087, 3.095, -16.197], [5.437, 9.701, -16.18], [2.772, 10.658, -16.173], [4.095, 4.512, -15.454], [5.512, 2.614, -15.398], [2.702, 6.387, -15.413], [1.402, 8.279, -15.402], [0.088, 10.176, -15.358], [6.804, 0.743, -15.328], [6.707, 7.813, -14.698], [1.525, 1.136, -14.598], [4.099, 8.774, -14.595], [1.464, 4.059, -14.569], [4.112, 0.267, -14.494], [6.624, 4.891, -14.395], [0.663, 6.425, -13.717], [4.652, 6.455, -13.648], [3.556, 2.686, -13.618], [7.582, 2.528, -13.571], [2.087, 10.082, -13.556], [6.159, 10.234, -13.541], [0.128, 8.709, -12.862], [2.64, 5.005, -12.876], [2.594, 7.719, -12.615], [0.126, 11.473, -12.634], [5.518, 1.527, -12.611], [4.922, 4.39, -12.208], [5.63, 8.129, -12.136], [1.712, 2.482, -12.078], [0.205, 4.546, -12.111], [4.072, 10.235, -12.091], [2.153, 7.085, -10.173], [5.924, 1.467, -10.108], [6.026, 7.102, -9.968], [4.1, 5.552, -10.037], [1.955, 1.446, -9.901], [7.948, 11.455, -10.003], [0.058, 5.788, -9.957], [3.968, 11.396, -9.87], [2.036, 8.452, -8.079], [6.011, 2.836, -8.048], [6.034, 8.515, -7.995], [1.99, 2.885, -7.957], [0.018, 9.885, -8.098], [8.015, 4.265, -8.038], [4.016, 4.218, -8.005], [4.009, 9.875, -7.991], [8.029, 0.0, -6.022], [6.022, 7.089, -6.022], [8.029, 5.667, -6.022], [6.022, 1.422, -6.022], [4.015, 0.0, -6.022], [2.007, 7.089, -6.022], [4.015, 5.667, -6.022], [2.007, 1.422, -6.022], [6.022, 8.5, -4.015], [6.022, 2.833, -4.015], [2.007, 8.5, -4.015], [2.007, 2.833, -4.015], [8.029, 9.911, -4.015], [8.029, 4.245, -4.015], [4.015, 9.911, -4.015], [4.015, 4.245, -4.015], [8.029, 0.0, -2.007], [6.022, 7.089, -2.007], [8.029, 5.667, -2.007], [6.022, 1.422, -2.007], [4.015, 0.0, -2.007], [2.007, 7.089, -2.007], [4.015, 5.667, -2.007], [2.007, 1.422, -2.007], [6.022, 8.5, 0.0], [6.022, 2.833, 0.0], [2.007, 8.5, 0.0], [2.007, 2.833, 0.0], [8.029, 9.911, 0.0], [8.029, 4.245, 0.0], [4.015, 9.911, 0.0], [4.015, 4.245, 0.0], [8.029, 0.0, 2.007], [6.022, 7.089, 2.007], [8.029, 5.667, 2.007], [6.022, 1.422, 2.007], [4.015, 0.0, 2.007], [2.007, 7.089, 2.007], [4.015, 5.667, 2.007], [2.007, 1.422, 2.007], [6.022, 8.5, 4.015], [6.022, 2.833, 4.015], [2.007, 8.5, 4.015], [2.007, 2.833, 4.015], [8.029, 9.911, 4.015], [8.029, 4.245, 4.015], [4.015, 9.911, 4.015], [4.015, 4.245, 4.015], [8.029, 0.0, 6.022], [6.022, 7.089, 6.022], [8.029, 5.667, 6.022], [6.022, 1.422, 6.022], [4.015, 0.0, 6.022], [2.007, 7.089, 6.022], [4.015, 5.667, 6.022], [2.007, 1.422, 6.022], [8.016, 4.208, 7.995], [-0.0, 9.891, 8.002], [3.992, 9.929, 8.033], [4.031, 4.233, 8.077], [6.001, 8.558, 7.957], [2.024, 2.854, 8.0], [1.988, 8.501, 8.05], [6.033, 2.791, 8.087], [7.962, 5.786, 9.839], [5.93, 7.124, 9.882], [4.092, 11.389, 10.0], [0.086, 11.218, 10.038], [2.037, 1.412, 9.965], [3.94, 5.652, 10.094], [1.927, 7.115, 10.071], [6.162, 1.392, 10.156], [8.013, 4.519, 12.045], [5.72, 8.152, 12.063], [1.492, 2.429, 12.1], [4.114, 10.184, 12.169], [0.568, 10.1, 12.289], [1.544, 7.185, 12.557], [4.062, 5.748, 12.622], [6.639, 1.873, 12.601], [4.128, 3.033, 12.832], [2.048, 4.517, 13.522], [3.613, 8.113, 13.541], [6.08, 4.414, 13.564], [7.573, 8.303, 13.614], [0.606, 0.746, 13.68], [4.72, 0.703, 13.696], [2.578, 10.472, 14.319], [0.083, 5.913, 14.461], [5.558, 9.768, 14.496], [5.546, 6.782, 14.592], [0.041, 3.057, 14.622], [2.691, 2.063, 14.638], [4.057, 4.449, 15.302], [2.799, 6.36, 15.287], [5.423, 2.57, 15.373], [6.725, 0.696, 15.43], [1.534, 8.244, 15.4], [0.089, 10.13, 15.449], [4.129, 8.76, 16.155], [6.793, 4.937, 16.168], [1.421, 3.977, 16.177], [6.799, 7.78, 16.202], [4.057, 11.502, 16.22], [1.411, 1.12, 16.271], [6.108, 10.131, 17.15], [0.777, 6.352, 17.073], [3.431, 2.568, 17.135], [2.099, 10.115, 17.135], [4.773, 6.35, 17.087], [7.439, 2.572, 17.149], [0.1, 11.552, 18.034], [2.799, 7.764, 17.993], [5.444, 4.009, 17.994], [0.072, 8.685, 18.009], [2.754, 4.927, 17.983], [5.417, 1.149, 18.024], [6.785, 6.345, 18.834], [1.422, 2.574, 18.868], [4.102, 10.124, 18.864], [5.433, 8.225, 18.845], [0.091, 4.468, 18.844], [2.768, 0.685, 18.877], [6.767, 10.59, 19.728], [1.416, 6.816, 19.688], [4.096, 3.043, 19.721], [1.441, 9.666, 19.715], [4.118, 5.883, 19.707], [6.78, 2.102, 19.725], [3.429, 8.235, 20.598], [6.117, 4.46, 20.594], [0.753, 0.687, 20.619], [7.443, 8.238, 20.596], [2.097, 4.464, 20.589], [4.778, 0.685, 20.618], [5.441, 9.656, 21.495], [0.1, 5.89, 21.482], [2.776, 2.108, 21.492], [5.427, 6.809, 21.472], [0.089, 3.047, 21.518], [2.756, 10.6, 21.482], [4.099, 4.455, 22.345], [6.781, 0.691, 22.369], [1.419, 8.238, 22.334], [2.758, 6.343, 22.336], [5.447, 2.574, 22.364], [0.077, 10.129, 22.349], [4.082, 8.708, 23.19], [6.759, 4.918, 23.191], [1.421, 1.154, 23.213], [6.783, 7.779, 23.19], [1.442, 3.983, 23.177], [4.113, 11.564, 23.21], [0.753, 6.332, 24.071], [3.436, 2.583, 24.097], [6.103, 10.135, 24.087], [4.758, 6.354, 24.056], [7.467, 2.581, 24.123], [2.09, 10.131, 24.061]]}, "structure_relaxed_in_r2scan": {"lattice_angstrom": [[8.029, 0.0, 0.0], [0.0, 11.333, 0.0], [2.659, 1.852, 41.195]], "species": ["V", "V", "V", "V", "V", "V", "V", "V", "V", "V", "V", "V", "V", "V", "V", "V", "V", "V", "Pt", "Pt", "Pt", "Pt", "Pt", "Pt", "Ga", "V", "Al", "As", "Al", "As", "Al", "Al", "As", "As", "As", "As", "As", "Ga", "As", "Ga", "Ga", "Ga", "Al", "Al", "Al", "Al", "As", "As", "As", "As", "Ga", "As", "Ga", "As", "Ga", "As", "Ga", "As", "Al", "Al", "Al", "Al", "As", "As", "As", "As", "Ga", "As", "Ga", "As", "Ga", "As", "Ga", "As", "Al", "Al", "Al", "Al", "As", "As", "As", "As", "Ga", "As", "Ga", "As", "Ga", "As", "Ga", "As", "Al", "Al", "Al", "Al", "As", "As", "As", "As", "Ga", "As", "Ga", "As", "Ga", "As", "Ga", "As", "As", "As", "As", "As", "Al", "Al", "Al", "Al", "Ga", "As", "Ga", "Ga", "As", "Ga", "As", "As", "As", "Al", "Al", "As", "As", "Al", "Al", "Al", "As", "Pt", "Pt", "Pt", "Pt", "Pt", "Pt", "V", "V", "V", "V", "V", "V", "V", "V", "V", "V", "V", "V", "V", "V", "V", "V", "V", "V", "Pt", "Pt", "Pt", "Pt", "Pt", "Pt", "V", "V", "V", "V", "V", "V", "V", "V", "V", "V", "V", "V", "V", "V", "V", "V", "V", "V", "Pt", "Pt", "Pt", "Pt", "Pt", "Pt", "V", "V", "V", "V", "V", "V", "V", "V", "V", "V", "V", "V", "V", "V", "V", "V", "V", "V", "Pt", "Pt", "Pt", "Pt", "Pt", "Pt"], "cartesian_positions_angstrom": [[5.442, 6.818, -16.29], [0.076, 5.896, -16.262], [2.82, 2.155, -16.235], [0.106, 3.083, -16.265], [5.466, 9.702, -16.199], [2.787, 10.648, -16.187], [4.124, 4.498, -15.422], [5.505, 2.605, -15.4], [2.75, 6.392, -15.386], [1.431, 8.263, -15.376], [0.091, 10.168, -15.32], [6.796, 0.738, -15.316], [6.75, 7.826, -14.71], [1.471, 1.135, -14.648], [4.141, 8.715, -14.645], [1.49, 4.021, -14.623], [4.116, 0.259, -14.507], [6.698, 4.93, -14.505], [0.705, 6.388, -13.737], [4.734, 6.39, -13.655], [3.534, 2.64, -13.622], [7.563, 2.596, -13.631], [2.136, 10.094, -13.578], [6.151, 10.234, -13.544], [0.153, 8.7, -12.838], [2.703, 4.989, -12.931], [2.635, 7.727, -12.637], [0.162, 11.447, -12.629], [5.543, 1.551, -12.624], [4.9, 4.315, -12.092], [5.642, 8.12, -12.145], [1.678, 2.471, -12.089], [0.241, 4.538, -12.092], [4.09, 10.194, -12.05], [2.1, 7.118, -10.178], [5.92, 1.46, -10.104], [5.978, 7.084, -9.971], [4.014, 5.547, -10.048], [1.963, 1.451, -9.908], [7.952, 11.46, -9.993], [0.022, 5.79, -9.963], [3.968, 11.374, -9.869], [2.021, 8.453, -8.084], [6.0, 2.839, -8.055], [6.022, 8.51, -8.011], [1.98, 2.893, -7.964], [0.009, 9.889, -8.088], [8.0, 4.273, -8.033], [4.004, 4.232, -7.993], [3.997, 9.877, -7.976], [8.029, 0.0, -6.022], [6.022, 7.089, -6.022], [8.029, 5.667, -6.022], [6.022, 1.422, -6.022], [4.015, 0.0, -6.022], [2.007, 7.089, -6.022], [4.015, 5.667, -6.022], [2.007, 1.422, -6.022], [6.022, 8.5, -4.015], [6.022, 2.833, -4.015], [2.007, 8.5, -4.015], [2.007, 2.833, -4.015], [8.029, 9.911, -4.015], [8.029, 4.245, -4.015], [4.015, 9.911, -4.015], [4.015, 4.245, -4.015], [8.029, 0.0, -2.007], [6.022, 7.089, -2.007], [8.029, 5.667, -2.007], [6.022, 1.422, -2.007], [4.015, 0.0, -2.007], [2.007, 7.089, -2.007], [4.015, 5.667, -2.007], [2.007, 1.422, -2.007], [6.022, 8.5, 0.0], [6.022, 2.833, 0.0], [2.007, 8.5, 0.0], [2.007, 2.833, 0.0], [8.029, 9.911, 0.0], [8.029, 4.245, 0.0], [4.015, 9.911, 0.0], [4.015, 4.245, 0.0], [8.029, 0.0, 2.007], [6.022, 7.089, 2.007], [8.029, 5.667, 2.007], [6.022, 1.422, 2.007], [4.015, 0.0, 2.007], [2.007, 7.089, 2.007], [4.015, 5.667, 2.007], [2.007, 1.422, 2.007], [6.022, 8.5, 4.015], [6.022, 2.833, 4.015], [2.007, 8.5, 4.015], [2.007, 2.833, 4.015], [8.029, 9.911, 4.015], [8.029, 4.245, 4.015], [4.015, 9.911, 4.015], [4.015, 4.245, 4.015], [8.029, 0.0, 6.022], [6.022, 7.089, 6.022], [8.029, 5.667, 6.022], [6.022, 1.422, 6.022], [4.015, 0.0, 6.022], [2.007, 7.089, 6.022], [4.015, 5.667, 6.022], [2.007, 1.422, 6.022], [8.007, 4.214, 7.994], [-0.001, 9.897, 7.993], [3.99, 9.936, 8.029], [4.023, 4.24, 8.079], [6.002, 8.559, 7.969], [2.015, 2.851, 8.014], [1.989, 8.503, 8.054], [6.024, 2.789, 8.102], [7.955, 5.783, 9.847], [5.918, 7.122, 9.892], [4.078, 11.404, 9.995], [0.06, 11.198, 10.055], [2.009, 1.4, 9.979], [3.917, 5.643, 10.114], [1.919, 7.132, 10.077], [6.151, 1.393, 10.184], [8.005, 4.506, 12.02], [5.72, 8.18, 12.06], [1.506, 2.461, 12.106], [4.114, 10.169, 12.146], [0.541, 10.1, 12.32], [1.555, 7.184, 12.579], [4.084, 5.728, 12.64], [6.64, 1.864, 12.656], [4.127, 3.021, 12.758], [2.016, 4.53, 13.561], [3.618, 8.125, 13.585], [6.099, 4.446, 13.599], [7.548, 8.254, 13.644], [0.712, 0.756, 13.714], [4.698, 0.661, 13.74], [2.631, 10.461, 14.366], [0.066, 5.917, 14.458], [5.588, 9.756, 14.498], [5.525, 6.791, 14.623], [0.048, 3.022, 14.646], [2.736, 2.109, 14.661], [4.064, 4.433, 15.275], [2.795, 6.366, 15.273], [5.436, 2.58, 15.335], [6.752, 0.707, 15.403], [1.518, 8.244, 15.38], [0.094, 10.139, 15.414], [4.12, 8.755, 16.184], [6.792, 4.916, 16.189], [1.438, 3.994, 16.205], [6.813, 7.793, 16.226], [4.062, 11.517, 16.232], [1.418, 1.113, 16.306], [6.106, 10.132, 17.115], [0.779, 6.343, 17.056], [3.442, 2.568, 17.146], [2.102, 10.114, 17.107], [4.779, 6.353, 17.08], [7.445, 2.576, 17.149], [0.096, 11.542, 18.003], [2.793, 7.758, 17.96], [5.434, 3.997, 17.969], [0.084, 8.702, 17.978], [2.779, 4.931, 17.973], [5.44, 1.154, 17.987], [6.785, 6.345, 18.82], [1.436, 2.577, 18.854], [4.109, 10.121, 18.846], [5.444, 8.227, 18.828], [0.097, 4.468, 18.837], [2.769, 0.681, 18.863], [6.771, 10.587, 19.711], [1.424, 6.813, 19.671], [4.105, 3.038, 19.724], [1.445, 9.662, 19.692], [4.115, 5.88, 19.692], [6.778, 2.1, 19.708], [3.436, 8.236, 20.575], [6.127, 4.46, 20.579], [0.757, 0.685, 20.599], [7.451, 8.236, 20.576], [2.094, 4.462, 20.582], [4.778, 0.684, 20.593], [5.45, 9.659, 21.469], [0.102, 5.887, 21.454], [2.775, 2.107, 21.466], [5.434, 6.813, 21.444], [0.088, 3.038, 21.492], [2.764, 10.589, 21.457], [4.113, 4.456, 22.319], [6.788, 0.688, 22.336], [1.423, 8.24, 22.303], [2.771, 6.344, 22.31], [5.448, 2.574, 22.346], [0.084, 10.134, 22.327], [4.099, 8.711, 23.183], [6.779, 4.926, 23.181], [1.446, 1.162, 23.203], [6.776, 7.768, 23.179], [1.443, 3.983, 23.176], [4.101, 11.553, 23.199], [0.762, 6.336, 24.036], [3.439, 2.574, 24.065], [6.106, 10.141, 24.053], [4.767, 6.351, 24.037], [7.461, 2.57, 24.094], [2.1, 10.124, 24.031]]}}], "notes_on_the_results": {"notes": ["in cell 1 the two interfaces together are rich in the semiconductor's anions, as the search could choose among a face's endings and add atoms; a real contact with fewer to draw on could have another barrier", "the search could add or remove atoms at the chemical potentials given, as if from a reservoir, and the interface energy includes what that gained; had the two crystals been their only source, with pure elements left over or the alloy's proportions shifted, the same cells would give 1.62 J/m², or less if those elements reacted in turn"]}, "run_times": ["structure search with the learned potential PET-MAD, 2 runs (149 to 209 atoms): 813 to 1,011 s each on 16 vCPUs (AMD EPYC).", "r²SCAN relaxation in our DFT code (149 atoms): 219 s on 16 vCPUs (Intel Xeon).", "r²SCAN single point in our DFT code (149 atoms): 419 s on 60 vCPUs (AMD EPYC).", "r²SCAN relaxation in our DFT code (209 atoms): 248 s on 60 vCPUs (AMD EPYC).", "r²SCAN single point in our DFT code (209 atoms): 186 s on 60 vCPUs (AMD EPYC)."]}